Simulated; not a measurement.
{"formula": "MnAl", "space_group": "P4/nmm", "property": "orbital make-up of the electronic states", "method": {"name": "r²SCAN, with Löwdin's projections of the states", "program": "our DFT code", "known_error": "In our tests on 61 crystals, our DFT code and VASP agreed within 0.05 eV on a centre and 1 point on a share nine times in ten, but another choice of orbitals often changes a share by 10 to 60% of itself, and typically moves a centre by 0.1 eV, or by 0.3 for an early metal's d and 0.7 for a metal's p."}, "notes": ["Our DFT code projects the states on free atoms' orbitals, made orthogonal by Löwdin's method, and our own script averages over energy, so counts and shares are approximate.", "A shell's centre is the mean energy of the middle 80% of its filled states, over all its element's atoms, and its marks are the means around their 10% and 90% points. Its count includes its share of the bonds, so a formally empty shell has one too.", "Energies are from the Fermi level, and states are counted down to −12 eV, or −17 for Al 3p. A shell may have gaps between its marks, so its centre is a mean and needn't be a level. Weight in a distant band can pull a mark far out, and the centre too.", "Densities of states are of both spins, and are converged to about 5%, except beside narrow peaks and in dips. Those at the Fermi level are averaged over about 0.1 eV, so beside a steep edge they take in its tail.", "The rest of the states lies in shells that aren't named, such as most elements' outer s, or in no orbital, as between the atoms. Most metals' empty p shells aren't projected on, so their neighbours' counts and shares take in part of that weight.", "The remaining notes are on the crystal's structure and ground state.", "r²SCAN can give a metal moments that are too large, or that the real one lacks, and can choose the wrong order.", "r²SCAN's large moments on Mn made several metals' volumes over 5% too large in our tests."], "caution": "The crystal's structure or ground state is in some doubt; see the notes after the results.", "structure": {"origin_choice": 2, "cell": {"a": 3.153, "c": 5.702}, "sites": [["Mn", "2c", 0.25, 0.25, 0.1204], ["Al", "2c", 0.25, 0.25, 0.6392]], "relaxed_in": "r²SCAN", "starting_structure": "a calculated one from the Alexandria database"}, "values": {"filled_shells": {"Mn 3d": {"electrons_per_atom": 5.8, "centre_eV": -2.69, "lower_mark_eV": -4.3, "upper_mark_eV": -0.8}, "Al 3p": {"electrons_per_atom": 2.4, "centre_eV": -3.96, "lower_mark_eV": -8.0, "upper_mark_eV": -0.9}}, "states_at_the_fermi_level_per_eV_per_atom": 0.4, "mean_states_per_eV_per_atom_in_ranges_from_the_fermi_level": {"−1.5 to 0 eV": 0.66, "−0.3 to 0 eV": 0.49, "0 to 0.3 eV": 0.43, "0 to 1.5 eV": 0.65}, "shares_at_the_fermi_level_percent": {"Mn 3d": 64, "Al 3p": 22, "the rest": 14}, "states_at_the_fermi_level_per_eV_per_atom_of_its_element": {"Mn 3d": 0.51, "Al 3p": 0.18}}, "ground_state": {"method": "r²SCAN", "program": "our DFT code", "energy_above_hull_meV_per_atom": 169, "magnetic_order": "antiferromagnetic"}, "notes_on_the_results": {"notes": ["Within 1.5 eV of the Fermi level the density of states, per eV and atom and averaged over about 0.1 eV, is highest (0.92) at −1.30 eV. It stays above half of that from −1.53 to −0.12 eV, which reaches beyond those 1.5 eV. Within 1.5 eV of the Fermi level it is lowest (0.40) at the Fermi level.", "The remaining notes are on the crystal's structure and ground state.", "The crystal lies 169 meV per atom above another structure of this formula, one from the Materials Project in space group P4/mmm.", "In its magnetic order, a distortion strains the crystal by up to 1.3% and shifts atoms by up to 0.05 Å, which is averaged out in the structure that is given."]}, "run_times": {"this_property": ["Our DFT code, r²SCAN single point with density of states (8 atoms, 396 k-points, 2,772-point k-mesh for the density of states, spin-polarised): 17 s on 16 vCPUs (AMD EPYC)."]}}